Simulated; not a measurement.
{"formula": "RbNiF3", "space_group": "P6_3/mmc", "property": "band gap", "method": {"name": "HSE06, without phonons or spin–orbit coupling", "program": "dft", "known_error": "In our tests on 44 magnetic insulators of 3d metals, HSE06 missed the measured gap, mostly an edge of absorption, by 0.7 eV on average, and was usually too wide."}, "notes": ["The least direct gap is taken within one spin.", "Excitations within a partly filled d shell can absorb light far below this gap.", "The remaining notes are on the crystal's structure and ground state.", "r²SCAN+U can choose the wrong magnetic order, or give one to a crystal that really has none."], "structure": {"cell": {"a": 5.846, "c": 14.312}, "sites": [["Rb", "2b", 0, 0, 0.25], ["Rb", "4f", "1/3", "2/3", 0.0934], ["Ni", "2a", 0, 0, 0], ["Ni", "4f", "1/3", "2/3", 0.6554], ["F", "6h", 0.5174, 0.0348, 0.25], ["F", "12k", 0.1657, 0.3314, 0.5799]], "relaxed_in": "r²SCAN+U (U = 2.4 eV on Ni)", "starting_structure": "a measured one from the Crystallography Open Database"}, "values": {"band_gap_eV": 6.15, "gap_type": "between opposite spins", "valence_top_at": "M", "conduction_bottom_at": "M", "least_direct_gap_eV": 6.23, "least_direct_gap_at": "M", "sizes_of_the_largest_moments_within_atomic_spheres_μB": {"Ni": 1.76}}, "ground_state": {"method": "r²SCAN+U", "program": "dft", "energy_above_hull_meV_per_atom": 0, "band_gap_eV": 5.04, "magnetic_order": "ferrimagnetic"}, "notes_on_the_results": {"notes": ["The valence top is in the minority spin, and the conduction bottom in the other."]}, "run_times": {"this_property": ["HSE06 single point with band energies (30 atoms, 32 k-points, bands at 2 k-points, spin-polarised): 61 s on 32 vCPUs (AMD EPYC)."]}}